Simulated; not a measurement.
{"formula": "BaCu2Ag", "space_group": "R-3m", "property": "plasma frequency and Fermi velocity", "method": {"name": "r²SCAN", "program": "The DFT code and BoltzTraP2 26.3.1", "known_error": "In our tests on 28 metals, its plasma frequencies missed the measured ones by 13% in the median and were mostly too high, most of all in the magnets Fe and FeSn, at 1.7 and 2.6 times the measured."}, "notes": ["BoltzTraP2 interpolated the bands from 638 irreducible k-points. The sums over the Fermi surface are at 300 K, without spin–orbit coupling. The plasma frequency is Drude's, unscreened. All electrons are taken to have one mean free path λ, which isn't calculated. Correlations that make electrons heavier are left out."], "structure": {"cell": {"a": 4.456, "c": 16.377}, "sites": [["Ba", "3a", 0, 0, 0], ["Cu", "6c", 0, 0, 0.1888], ["Ag", "3b", 0, 0, 0.5]], "relaxed_in": "r²SCAN", "starting_structure": "a calculated one from the Alexandria database"}, "values": {"plasma_frequency_eV": 4.34, "rms_fermi_velocity_1e5_m_per_s": 6.36, "resistivity_times_mean_free_path_1e-16_ohm_m2": 18.4, "lowest_plasma_frequency_eV": 2.76, "highest_plasma_frequency_eV": 4.95, "resistivity_times_mean_free_path_along_best_axis_1e-16_ohm_m2": 15.2, "resistivity_times_mean_free_path_along_worst_axis_1e-16_ohm_m2": 31.9}, "ground_state": {"method": "r²SCAN", "program": "dft", "energy_above_hull_meV_per_atom": 87, "magnetic_order": "none"}, "notes_on_the_results": {"notes": ["The plasma frequency is 4.95 eV in the ab plane and 2.76 along c, with a root mean square of 4.34. On their own k-mesh, these sums have 0.42 states per eV and atom at the Fermi level.", "The resistivity times λ is 15.2 × 10⁻¹⁶ Ω m² in the ab plane and 31.9 along c, with a harmonic mean of 18.4."]}, "run_times": {"this_property": ["r²SCAN single point with band energies, 4 runs (4 atoms, 675 k-points): from 8 s (bands at 98 k-points) to 33 s (bands at 320 k-points) on 4 vCPUs, summing to 78 s.", "r²SCAN single point with band energies (4 atoms, 675 k-points, bands at 638 k-points): 7 s on 16 vCPUs (Intel Xeon).", "BoltzTraP2, band interpolation and Boltzmann transport, 3 runs (4 atoms, 3 bands): from 9 s (98 irreducible k-points) to 11 s (638 irreducible k-points) on 4 vCPUs (Intel Xeon), summing to 29 s.", "Together these used 9.0 vCPU-minutes."]}}